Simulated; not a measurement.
{"formula": "Na3Ag3MgBr8", "space_group": "R-3m", "property": "a calculation that gave no result", "of": {"calculation": "a calculation of effective masses"}, "method": {"name": "a calculation of effective masses, for the crystal as relaxed in r²SCAN+rVV10", "program": "dft"}, "notes": ["The remaining notes are on the crystal's structure and ground state.", "r²SCAN+rVV10 puts Cu's and Ag's filled d levels too high, so such a compound's gap is typically 1 to 2 eV too narrow, and can close."], "structure": {"cell": {"a": 8.159, "c": 20.167}, "sites": [["Na", "9d", 0.5, 0, 0.5], ["Ag", "9e", 0.5, 0, 0], ["Mg", "3a", 0, 0, 0], ["Br", "6c", 0, 0, 0.2523], ["Br", "18h", 0.157, 0.843, 0.0768]], "relaxed_in": "r²SCAN+rVV10", "starting_structure": "a calculated one from the Alexandria database"}, "ground_state": {"method": "r²SCAN+rVV10", "program": "dft", "energy_above_hull_meV_per_atom": 20, "magnetic_order": "none"}, "notes_on_the_results": {"notes": ["The bands could not be interpolated.", "The remaining notes are on the crystal's structure and ground state.", "The crystal's relaxation began in space group C2/m with 15 atoms in the primitive cell, and ended within 0.03 Å of the higher symmetry of space group R-3m."]}, "run_times": {"this_calculation": ["r²SCAN+rVV10 single point with band energies, 4 runs (15 atoms, 3×3×3 k-mesh): from 7 s (bands at 19 k-points) to 22 s (bands at 103 k-points) on 16 vCPUs (Intel Xeon), summing to 59 s.", "BoltzTraP2, band interpolation and Boltzmann transport, unfinished (15 atoms, 7 bands, 475 irreducible k-points): 1 s on 4 vCPUs (AMD EPYC).", "Together these used 16 vCPU-minutes."]}}